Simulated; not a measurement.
{"material": "Pd₃Sn on c-BN(001)", "family": "contacts to nitride semiconductors", "design": {"semiconductor": "c-BN", "face": "(001)", "contact": "Pd3Sn"}, "name": "Pd₃Sn on c-BN(001)", "semiconductor": "c-BN", "semiconductor_face": "(001)", "contact": "Pd3Sn", "contact_structure": "relaxed from COD 9004160", "contact_space_group": "Pm-3m", "spin": "none, so any magnetic order is left out", "terminating_element": null, "segregated_element": null, "method": "Periodic cells of alternating semiconductor and contact, each with two interfaces and its own orientation of the contact, which takes the strain. The learned potential PET-MAD chose each cell's endings and arrangement. Our DFT code then relaxed all but the semiconductor's middle in r²SCAN (PAW, 480 eV). A barrier joins r²SCAN's Fermi level to the bulk's HSE06 band edges through the electrostatic potential in that middle, with spin–orbit coupling in the valence edge. It and the interface energy are means of the cell's two interfaces. The interface energy is against the bulk semiconductor and the strained contact, whose strain energy is the learned potential's, at the chemical potentials given, which are in the middle of any range that is left free, and against the pure element for any added atoms. That with no reservoir has each cell at the potentials that favour it least, of those that the two crystals allow. A relaxation has settled once its forces are under 0.12 eV/Å and the next step promises under 0.03 eV, or once they are under 0.35 eV/Å and two steps have gained under 0.03 eV.", "check_against_measurements": {"summary": "This method failed its comparison with measurements on such contacts. Against published electron barriers of 13 contacts on GaN and AlN, it was 1.16 eV off (root mean square), though studies of n-type and p-type layers differ by more than that among themselves. Within one study, the difference between two contacts was 1.00 eV off, which is worse than the 0.42 eV of predicting none. AlGaN₂, BN, most compounds and interface energies are unchecked. That comparison came before the search was made to favour stoichiometric faces, and a rerun of most of its cases was still worse than predicting none. The calculated gaps of GaN and AlN are 3.15 and 5.61 eV, against a measured 3.43 (Liu et al., MRS Proceedings) and 6.02 (Physical Review B 82, 075208, 2010). So these values are this method's, and aren't known to be a real contact's.", "properties": {}}, "notes": ["with one cell, the barrier is that of the arrangement found, and another search could give a different one", "every interface is clean and at 0 K; the search lets the outer 3 to 4 Å of each crystal mix, which for a reactive metal can take up most or all of the contact, as that may be only 11 Å thick", "the search is short and can miss the lowest arrangement, and the barriers have no image lowering or band bending", "the k-mesh is shifted to leave out the zone's centre, so states at a band's very edge aren't sampled; a negative barrier means that the Fermi level lies in the band, and its size is rough", "VASP supplied the band edges' small steps from the k-mesh to the true extrema, and the spin–orbit shift", "in choosing the cells, any more or less N than a stoichiometric face has was priced at whichever end of the semiconductor's range of chemical potentials favours it least"], "electron_barrier_eV": 3.4, "hole_barrier_eV": 2.38, "hse06_band_gap_eV": 5.78, "interface_energy_J_per_m2": 5.01, "interface_energy_with_no_reservoir_J_per_m2": 5.69, "values_are": "means over the cells", "cells_without_a_result": 0, "barrier_standard_error_eV": 0.38, "barrier_standard_error_is": "from the difference between a cell's two interfaces", "chemical_potentials_against_the_elements_eV": {"B": -1.32, "N": -1.32, "Pd": -0.36, "Sn": -1.08}, "cells": [{"contact_face": "(100)", "contact_strains_percent": [0.9, 0.9], "area_angstrom2": 32.6, "formula": "B48N47Pd22Sn6", "electron_barrier_eV": 3.4, "hole_barrier_eV": 2.38, "interface_energy_J_per_m2": 5.01, "rough_electron_barriers_at_the_semiconductors_upper_and_lower_faces_from_the_field_in_its_middle_eV": [3.03, 3.78], "k_mesh": [6, 6, 1], "largest_force_eV_per_angstrom": 0.241, "relaxation_settled": true, "thickest_mixed_layer_angstrom": 0.0, "contact_atoms": 28, "contact_atoms_over_3.6_angstrom_from_the_semiconductors": 18, "structure_from_the_learned_potential": {"lattice_angstrom": [[2.555, 5.11, 0.0], [-5.11, 2.555, 0.0], [-0.503, 0.873, 31.778]], "species": ["Pd", "Sn", "Pd", "Sn", "Pd", "Pd", "Pd", "Pd", "B", "B", "B", "N", "N", "N", "N", "N", "B", "B", "B", "B", "B", "N", "N", "N", "N", "N", "B", "B", "B", "B", "B", "N", "N", "N", "N", "N", "B", "B", "B", "B", "B", "N", "N", "N", "N", "N", "B", "B", "B", "B", "B", "N", "N", "N", "N", "N", "B", "B", "B", "B", "B", "N", "N", "N", "N", "N", "B", "B", "B", "B", "B", "N", "N", "N", "N", "N", "B", "B", "B", "B", "B", "N", "N", "N", "N", "N", "B", "B", "B", "B", "B", "N", "N", "N", "N", "N", "B", "B", "B", "B", "B", "N", "N", "Pd", "Pd", "Pd", "Pd", "Sn", "Sn", "Pd", "Pd", "Pd", "Pd", "Pd", "Pd", "Sn", "Sn", "Pd", "Pd", "Pd", "Pd", "Pd", "Pd"], "cartesian_positions_angstrom": [[-3.272, 4.707, -12.418], [-1.978, 7.091, -12.44], [0.571, 5.724, -12.377], [-0.725, 3.374, -12.359], [-0.038, 1.351, -10.596], [-2.592, 2.683, -10.469], [-1.386, 5.283, -10.421], [0.888, 3.813, -9.738], [-1.21, 1.319, -8.906], [-3.898, 3.782, -8.875], [-1.117, 3.852, -8.846], [1.249, 5.221, -8.129], [-3.84, 5.044, -8.127], [-1.284, 2.569, -8.099], [-1.278, 5.034, -8.074], [-3.824, 2.603, -8.076], [-2.554, 7.644, -7.264], [-2.549, 5.122, -7.258], [-0.008, 5.142, -7.231], [-2.598, 2.558, -7.193], [0.037, 2.552, -7.179], [-2.562, 6.391, -6.339], [0.019, 3.836, -6.313], [-0.005, 1.281, -6.299], [-0.014, 6.397, -6.301], [-2.555, 3.835, -6.296], [-1.288, 6.394, -5.417], [1.284, 3.834, -5.419], [-3.83, 3.827, -5.406], [-1.278, 1.281, -5.408], [-1.273, 3.837, -5.415], [-1.277, 5.116, -4.512], [-3.835, 2.554, -4.507], [-3.825, 5.11, -4.51], [1.28, 5.109, -4.511], [-1.276, 2.562, -4.509], [0.003, 5.11, -3.612], [-2.554, 2.557, -3.612], [-2.552, 5.104, -3.608], [0.003, 0.006, -3.611], [0.003, 2.554, -3.612], [0.0, 6.387, -2.71], [-2.555, 3.832, -2.71], [-2.555, 6.387, -2.71], [0.0, 1.278, -2.71], [0.0, 3.832, -2.71], [1.278, 3.832, -1.807], [-1.278, 1.278, -1.807], [-1.278, 3.832, -1.807], [-1.278, 6.387, -1.807], [-3.832, 3.832, -1.807], [1.278, 5.11, -0.903], [-1.278, 2.555, -0.903], [-1.278, 5.11, -0.903], [-3.832, 2.555, -0.903], [-3.832, 5.11, -0.903], [-2.555, 5.11, 0.0], [0.0, 0.0, 0.0], [0.0, 2.555, 0.0], [0.0, 5.11, 0.0], [-2.555, 2.555, 0.0], [-2.555, 6.387, 0.903], [0.0, 1.278, 0.903], [0.0, 3.832, 0.903], [0.0, 6.387, 0.903], [-2.555, 3.832, 0.903], [-1.278, 3.832, 1.807], [-1.278, 6.387, 1.807], [-3.832, 3.832, 1.807], [1.278, 3.832, 1.807], [-1.278, 1.278, 1.807], [-1.278, 5.11, 2.71], [-3.832, 2.555, 2.71], [-3.832, 5.11, 2.71], [1.278, 5.11, 2.71], [-1.278, 2.555, 2.71], [0.003, 2.552, 3.605], [0.002, 5.112, 3.605], [-2.554, 2.555, 3.61], [-2.56, 5.106, 3.614], [0.002, -0.004, 3.606], [0.001, 1.27, 4.512], [-2.558, 1.274, 4.511], [-2.551, 6.387, 4.517], [-2.546, 3.831, 4.516], [-0.003, 3.835, 4.51], [-1.284, 1.265, 5.385], [1.276, 3.834, 5.392], [-3.82, 3.82, 5.396], [-1.271, 6.39, 5.41], [-1.276, 3.839, 5.408], [-3.832, 5.1, 6.273], [1.262, 5.117, 6.284], [-1.276, 2.576, 6.308], [-3.815, 2.53, 6.326], [-1.277, 5.109, 6.367], [0.018, 2.408, 7.136], [0.026, 5.1, 7.188], [-2.541, 2.576, 7.182], [-2.603, 5.218, 7.206], [-0.012, 0.013, 7.264], [-2.766, 6.397, 8.055], [0.04, 1.294, 8.058], [-1.996, 1.313, 8.792], [0.252, 3.762, 8.812], [-2.894, 3.821, 8.87], [-1.783, 6.191, 9.824], [-1.195, 4.073, 11.338], [0.03, 0.424, 11.458], [1.239, 2.851, 11.426], [-2.394, 1.632, 11.548], [-3.125, 3.55, 13.402], [0.714, 4.792, 13.447], [-0.562, 2.278, 13.501], [-1.856, 6.073, 13.361], [0.078, 0.337, 15.403], [-1.214, 4.18, 15.414], [1.374, 2.857, 15.426], [-2.506, 1.658, 15.404], [-3.11, 3.536, 17.478], [0.706, 4.817, 17.314], [-0.573, 2.26, 17.437], [-1.836, 6.098, 17.368]]}, "structure_relaxed_in_r2scan": {"lattice_angstrom": [[2.555, 5.11, 0.0], [-5.11, 2.555, 0.0], [-0.52, 0.903, 31.785]], "species": ["Pd", "Sn", "Pd", "Sn", "Pd", "Pd", "Pd", "Pd", "B", "B", "B", "N", "N", "N", "N", "N", "B", "B", "B", "B", "B", "N", "N", "N", "N", "N", "B", "B", "B", "B", "B", "N", "N", "N", "N", "N", "B", "B", "B", "B", "B", "N", "N", "N", "N", "N", "B", "B", "B", "B", "B", "N", "N", "N", "N", "N", "B", "B", "B", "B", "B", "N", "N", "N", "N", "N", "B", "B", "B", "B", "B", "N", "N", "N", "N", "N", "B", "B", "B", "B", "B", "N", "N", "N", "N", "N", "B", "B", "B", "B", "B", "N", "N", "N", "N", "N", "B", "B", "B", "B", "B", "N", "N", "Pd", "Pd", "Pd", "Pd", "Sn", "Sn", "Pd", "Pd", "Pd", "Pd", "Pd", "Pd", "Sn", "Sn", "Pd", "Pd", "Pd", "Pd", "Pd", "Pd"], "cartesian_positions_angstrom": [[-3.278, 4.701, -12.4], [-1.96, 7.075, -12.478], [0.574, 5.713, -12.378], [-0.755, 3.356, -12.396], [-0.059, 1.345, -10.604], [-2.624, 2.67, -10.437], [-1.387, 5.265, -10.395], [0.987, 3.808, -9.725], [-1.226, 1.293, -8.924], [-3.909, 3.787, -8.889], [-1.141, 3.822, -8.873], [1.247, 5.199, -8.137], [-3.821, 5.033, -8.128], [-1.274, 2.542, -8.105], [-1.273, 5.002, -8.094], [-3.823, 2.594, -8.091], [-2.544, 7.631, -7.268], [-2.537, 5.109, -7.259], [-0.013, 5.127, -7.244], [-2.596, 2.559, -7.198], [0.036, 2.539, -7.188], [-2.556, 6.374, -6.347], [0.012, 3.827, -6.326], [-0.006, 1.269, -6.309], [-0.009, 6.385, -6.315], [-2.551, 3.833, -6.3], [-1.284, 6.386, -5.428], [1.283, 3.834, -5.432], [-3.829, 3.832, -5.412], [-1.282, 1.276, -5.418], [-1.277, 3.828, -5.414], [-1.275, 5.109, -4.519], [-3.837, 2.551, -4.516], [-3.83, 5.114, -4.515], [1.273, 5.108, -4.517], [-1.276, 2.549, -4.509], [-0.003, 5.111, -3.614], [-2.557, 2.555, -3.615], [-2.554, 5.11, -3.617], [-0.003, 0.0, -3.618], [0.002, 2.557, -3.613], [0.0, 6.387, -2.71], [-2.555, 3.832, -2.71], [-2.555, 6.387, -2.71], [0.0, 1.278, -2.71], [0.0, 3.832, -2.71], [1.278, 3.832, -1.807], [-1.278, 1.278, -1.807], [-1.278, 3.832, -1.807], [-1.278, 6.387, -1.807], [-3.832, 3.832, -1.807], [1.278, 5.11, -0.903], [-1.278, 2.555, -0.903], [-1.278, 5.11, -0.903], [-3.832, 2.555, -0.903], [-3.832, 5.11, -0.903], [-2.555, 5.11, 0.0], [0.0, 0.0, 0.0], [0.0, 2.555, 0.0], [0.0, 5.11, 0.0], [-2.555, 2.555, 0.0], [-2.555, 6.387, 0.903], [0.0, 1.278, 0.903], [0.0, 3.832, 0.903], [0.0, 6.387, 0.903], [-2.555, 3.832, 0.903], [-1.278, 3.832, 1.807], [-1.278, 6.387, 1.807], [-3.832, 3.832, 1.807], [1.278, 3.832, 1.807], [-1.278, 1.278, 1.807], [-1.278, 5.11, 2.71], [-3.832, 2.555, 2.71], [-3.832, 5.11, 2.71], [1.278, 5.11, 2.71], [-1.278, 2.555, 2.71], [-0.002, 2.555, 3.606], [-0.004, 5.109, 3.606], [-2.554, 2.555, 3.604], [-2.553, 5.111, 3.61], [0.001, -0.003, 3.609], [-0.0, 1.274, 4.508], [-2.562, 1.278, 4.506], [-2.544, 6.387, 4.516], [-2.556, 3.831, 4.513], [-0.007, 3.834, 4.509], [-1.291, 1.27, 5.396], [1.276, 3.838, 5.39], [-3.829, 3.821, 5.408], [-1.268, 6.39, 5.432], [-1.28, 3.838, 5.424], [-3.829, 5.102, 6.274], [1.259, 5.114, 6.285], [-1.29, 2.574, 6.32], [-3.818, 2.535, 6.336], [-1.278, 5.109, 6.374], [0.015, 2.438, 7.143], [0.027, 5.091, 7.219], [-2.554, 2.57, 7.223], [-2.609, 5.211, 7.215], [-0.024, 0.008, 7.254], [-2.786, 6.393, 8.062], [0.021, 1.295, 8.035], [-1.999, 1.332, 8.81], [0.293, 3.756, 8.86], [-3.011, 3.818, 8.932], [-1.798, 6.172, 9.813], [-1.218, 4.091, 11.386], [0.063, 0.384, 11.517], [1.228, 2.87, 11.46], [-2.376, 1.625, 11.529], [-3.123, 3.559, 13.421], [0.693, 4.808, 13.484], [-0.57, 2.274, 13.514], [-1.852, 6.084, 13.391], [0.055, 0.342, 15.401], [-1.212, 4.184, 15.41], [1.367, 2.856, 15.44], [-2.524, 1.683, 15.428], [-3.144, 3.549, 17.481], [0.706, 4.833, 17.329], [-0.594, 2.294, 17.438], [-1.844, 6.091, 17.365]]}}], "notes_on_the_results": {"notes": ["the search could add or remove atoms at the chemical potentials given, as if from a reservoir, and the interface energy includes what that gained; had the two crystals been their only source, with pure elements left over, the same cells would give 5.69 J/m², or less if those elements reacted in turn"]}, "run_times": ["structure search with the learned potential PET-MAD (123 atoms): 904 s on 16 vCPUs (AMD EPYC).", "r²SCAN relaxation in our DFT code (123 atoms): 86 s on 16 vCPUs (AMD EPYC).", "r²SCAN single point in our DFT code (123 atoms): 843 s on 16 vCPUs (AMD EPYC)."]}